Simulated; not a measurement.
{"formula": "ScMnFe", "space_group": "Imma", "property": "surface energy and work function", "of": {"face": "(0 1 1)", "terminations": ["Fe, with Sc at 0.52 Å beneath it as cut", "Sc, with Mn2Fe at 1.56 Å beneath it as cut"]}, "method": {"name": "r²SCAN on a slab", "program": "dft", "known_error": "In our r²SCAN tests on four faces of Fe and Ni, work functions were 0.25 to 1.0 eV too low, and Fe's mean surface energy matched measurement; other magnets' are untested."}, "notes": ["The slab was started in the crystal's magnetic order, and no other was tried at the face.", "The surface stress is rough: in our test on one face of a metal, it went from 0.8 to 1.9 N/m with the mesh and the thickness.", "The moments are sizes, for each element's outermost atoms, however deep those lie. Each is within a sphere whose radius is about 0.4 of its atom's shortest bond, so a change in that bond at the face changes the value by that alone.", "The slab's two sides differ, so its energy and stress are their means, and any pair of numbers is in the order of the terminations.", "The slab is bare and stoichiometric. A learned potential (PET-OMat) chose its cut and starting positions, from which r²SCAN relaxed it, with its middle held. A reconstruction may have been missed, and no other thickness was tried.", "The remaining notes are on the crystal's structure and ground state.", "r²SCAN puts the magnetic metals Cr, Fe and Co too low in energy beside many of their compounds, so one that has been made can seem unstable, most of all where that element is among its competing phases.", "r²SCAN can give a metal moments that are too large, or that the real one lacks, and can choose the wrong order.", "r²SCAN's large moments on Mn made several metals' volumes over 5% too large in our tests."], "caution": "The crystal's structure or ground state is in some doubt; see the notes after the results.", "structure": {"cell": {"a": 5.038, "b": 5.055, "c": 7.321}, "sites": [["Sc", "4e", 0, 0.25, 0.626], ["Mn", "4c", 0.25, 0.25, 0.25], ["Fe", "4a", 0, 0, 0]], "relaxed_in": "r²SCAN", "starting_structure": "a calculated one from the Alexandria database", "slab": {"atoms": 36, "thickness_A": 12.5, "surface_cell": {"a": 5.04, "b": 8.9, "gamma": 90.0}}}, "values": {"mean_surface_energy_J_per_m2": 1.93, "work_function_eV": [3.47, 2.52], "mean_tensile_surface_stress_averaged_over_directions_N_per_m": 0.7, "outer_atoms_move_out_from_slab_middle_A": [{"Fe": -0.19}, {"Sc": -0.12}], "moment_within_spheres_of_topmost_atoms_μB": [{"Fe": 2.74, "Mn": 3.22}, {"Fe": 2.59, "Mn": 3.42}], "their_moment_within_spheres_in_the_crystal_μB": [{"Fe": 2.41, "Mn": 3.19}, {"Fe": 2.41, "Mn": 3.19}]}, "ground_state": {"method": "r²SCAN", "program": "dft", "energy_above_hull_meV_per_atom": 91, "magnetic_order": "antiferromagnetic"}, "notes_on_the_results": {"notes": ["The cut breaks 22.3 Sc–Fe (2.89 to 3.04 Å), 17.8 Sc–Mn (2.91 to 3.03 Å), 13.4 Sc–Sc (3.11 to 3.13 Å), 8.9 Mn–Fe (2.52 to 2.59 Å) and 4.5 Fe–Fe (2.53 Å) bonds per nm², for the two new faces together.", "Another cut of this face gives 1.91 J/m².", "The remaining notes are on the crystal's structure and ground state.", "In its magnetic order, a distortion shifts atoms by up to 0.08 Å, which is averaged out in the structure that is given."]}, "run_times": {"this_property": ["The learned potential PET-OMat, first guess at the structure, which DFT may not use (12 atoms): 12 s on 4 vCPUs (AMD EPYC).", "The learned potential PET-OMat, screening and relaxations of candidate slabs, 4 runs (at most 96 atoms): from 59 s (1 face) to 2.7 min (12 faces) on 16 vCPUs, summing to 6.3 min.", "r²SCAN relaxation in a fixed cell, 6 runs (spin-polarised, cell with vacuum): from 3.7 min (36 atoms, 40 k-points, 6 steps) to 28 min (72 atoms, 20 k-points, 6 steps) on 16 vCPUs (Intel Xeon), summing to 66 min.", "r²SCAN single point, 11 runs (spin-polarised): from 76 s (12 atoms, 1,089 k-points) to 12 min (72 atoms, 42 k-points, cell with vacuum) on 16 vCPUs, summing to 46 min.", "Together these used 32 vCPU-hours.", "These runs were for 6 cuts of its faces together."]}}